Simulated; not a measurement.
{"formula": "Ag2HgAuCl6", "space_group": "P1", "property": "band gap", "method": {"name": "HSE06, without phonons or spin–orbit coupling, but for the values that name the coupling", "program": "dft", "known_error": "We have no test on such magnets, and in our tests on 44 magnetic insulators of 3d metals HSE06 missed the measured gap by 0.7 eV on average."}, "notes": ["Whether the gap is direct is judged in the zone of the magnetic cell, which is twice as large as the crystal's primitive cell and folds its bands.", "That is with the moments along c, and is only an estimate, since a magnet's band edges may be other states in the two methods.", "The remaining notes are on the crystal's structure and ground state.", "r²SCAN+rVV10 can choose the wrong magnetic order, or give one to a crystal that really has none."], "caution": "The crystal's structure or ground state is in some doubt; see the notes after the results.", "structure": {"cell": {"a": 6.549, "b": 7.064, "c": 6.699, "alpha": 67.87, "beta": 65.59, "gamma": 63.61}, "sites": [["Ag", "1a", 0, 0, 0], ["Ag", "1a", 0.4532, 0.5081, 0.5419], ["Hg", "1a", 0.157, 0.4232, 0.2015], ["Au", "1a", 0.6502, 0.9389, 0.6941], ["Cl", "1a", 0.0247, 0.7131, 0.7851], ["Cl", "1a", 0.2693, 0.184, 0.6177], ["Cl", "1a", 0.3677, 0.6582, 0.1336], ["Cl", "1a", 0.5846, 0.1817, 0.9141], ["Cl", "1a", 0.7224, 0.7291, 0.4421], ["Cl", "1a", 0.9057, 0.2276, 0.277]], "relaxed_in": "r²SCAN+rVV10", "starting_structure": "a calculated one from the Alexandria database"}, "values": {"band_gap_eV": 1.52, "gap_type": "indirect", "least_direct_gap_eV": 1.59, "band_gap_with_spin_orbit_eV": 1.49, "sizes_of_the_largest_moments_within_atomic_spheres_μB": {"Au": 0.45, "Cl": 0.11}}, "ground_state": {"method": "r²SCAN+rVV10", "program": "dft", "energy_above_hull_meV_per_atom": 59, "band_gap_eV": 0.64, "band_gap_with_spin_orbit_eV": 0.61, "magnetic_order": "antiferromagnetic"}, "notes_on_the_results": {"notes": ["The gap with spin–orbit coupling is HSE06's, less the 0.03 eV that the coupling takes from the gap in r²SCAN+rVV10 on this structure.", "The remaining notes are on the crystal's structure and ground state.", "The crystal's relaxation moved far from the starting structure."]}, "run_times": {"this_property": ["HSE06 single point with band energies (20 atoms, 18 k-points, bands at 10 k-points, spin-polarised): 3.5 min on 16 vCPUs (AMD EPYC)."]}}